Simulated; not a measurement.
{"property": "capture of carriers at a defect's level", "host": "α-quartz SiO₂", "formula": "SiO2", "space_group": "P3_221", "defect": "As on a site of Si next to an interstitial H", "symbol": "As_Si–H_i", "level": "(-1/-2)", "method": "Every value is calculated by DFT, and not measured, in our plane-wave PAW DFT code. Each is under its method's name: the screened hybrid HSE06; DD-r²SCAN, which is r²SCAN with a share of 1/ε∞ = 0.417 of unscreened exact exchange; the middle-range hybrid HISS; or plain r²SCAN, whose gap is too narrow. The cell has 144 sites, on r²SCAN's lattice, with one mean-value k-point and smooth cutoffs centred on 510 eV (HSE06 and HISS) and 540 eV (DD-r²SCAN and r²SCAN). Each charge's start came from a search of many sites, shapes and spins in r²SCAN and HSE06, on an earlier build. HSE06 relaxed those starts. To find two states that a downhill path joins, one charge's structure is then given the other charge and relaxed. Each method relaxed both states at those spins, and followed each along the line through the minima, with closed shells kept unpolarised. Lower electronic states were searched for at both minima's structures, and not at the other points. The points take a looser SCF tolerance than the default, which moved a test's energy by under 0.2 meV. Where the carrier leaves its orbital on the defect, the difference of the two curves is extended as a straight line. Levels have Kumagai and Oba's correction (Phys. Rev. B 89, 195205), and count from that method's own band edges. The ions beyond the cell are added, as a second vibration that a point charge displaces, to the relaxation energies, Huang–Rhys factors, light, barriers and cross-sections. Cross-sections follow Alkauskas, Yan and Van de Walle (Phys. Rev. B 90, 075202), on each method's anharmonic curves. All take HSE06's electron–phonon coupling with the bands within 26 meV of the edge, uncorrected for the cell's charge, and a point charge's Sommerfeld factor at HSE06's harmonic mean mass. That analysis is by our own code. There is no spin–orbit coupling, dispersion term, vibrational entropy or narrowing of the gap by vibrations.", "lab_check": {"result": "This kind missed most of the marks that were set before it was compared with measurements. Only its levels passed. The figures are HSE06's, mostly for Si, Ge and GaN, and no gate oxide or silicon nitride was checked.", "levels": "Passed in HSE06 and DD-r²SCAN, and missed in the other two. 55 of 57 were found, and missed by 0.13 eV on average (10% of the gap), and by up to 0.67. DD-r²SCAN's missed by 0.13, HISS's by 0.18 and r²SCAN's by 0.28. Differences within a host missed by 0.14 eV, which is 90% of their mean size, though those over 0.2 eV had the right sign in 93% of pairs. The only three in oxides (Ga₂O₃ and ZnO) were all about 0.4 eV too shallow (34 to 71% of their depth). HSE06's gaps of GaN and AlN are 8% too narrow, and the other hybrids' 5 to 16% too wide. Oxides' gaps may be further off.", "relaxation_energies": "Missed. 20 were too large by 0.17 eV on average (53% of the measured mean), as an offset and not a factor, and the other hybrids' were larger still. In GaN about 0.07 eV of that comes from how the measured ones are defined. Changes within a host were good to 28%, and those over 0.1 eV had the right sign in 96% of pairs. Ten phonon energies were 37% too low, largely as they leave out the ions beyond the cell.", "light": "Missed. All 16 energies were too low, by 0.45 eV on average (17%; DD-r²SCAN's missed by 12% and HISS's by 11%) and by up to 1.3 in ZnO, though changes over 0.2 eV within a host all had the right sign. Ten widths in GaN were within 11% on average, but their order was unreliable.", "cross_sections": "Missed badly. 30 of 44 got a value. The 16 that release under three times their relaxation energy were off by a median factor of 10, and by up to 10⁵. The other 14 were off by a median factor of about 6,000, and by up to 10¹⁰ or more, nearly all too low, as were all 7 at attractive centres.", "barriers": "Missed. The cross-sections' own had a value for only 11, which missed by 0.02 eV on average, or as much as their size. Of the 16 classical barriers on the curves, 8 were under 0.1 eV, and the rest were 0.12 to 2.3 eV. So a high barrier or a small cross-section here doesn't show that the real capture is slow."}, "known_error": "A random sample, of 69 levels of 25 defects, was repeated in HSE06 in a cell about twice as large, at one k-point. In gaps over 2 eV the levels moved by 0.3% of the gap on average, the relaxation energies by 1.5% of their mean and the barriers by 5% of theirs. In narrower gaps those were 1.3%, 7% and 27%, the last mostly in a few cases. Cross-sections typically moved under twofold, but at worst by over 10⁵ (in Ge). By the later, fuller set of those repeats, about one in nine distances between the minima, and one in seven Huang–Rhys factors, moved by 10% or more. Searching 26 crossings in all coordinates changed their barriers by about 20% of their mean, and lowered 5 by over 0.1 eV. In a small cell, VASP's HSE06 repeated 172 sums of the two relaxation energies to 0.3% of their mean in the wider gaps, and to 0.5% in the narrower. In one more it ended in another electronic state, and was 55% higher. A barrier that rests on an extended curve is rough. Searching 61 defects again, with three times the random moves, found a lower state at 7 of their 183 stable charges (4%).", "definitions": "Q is the mass-weighted distance along the straight line from the higher charge's minimum (x = 0) to the lower's (x = 1). A charge's relaxation energy is its energy at the other's structure above its own minimum. Its phonon energy is from the cell's curvature along Q about that minimum, and its Huang–Rhys factor counts the phonons in its relaxation. A barrier on the curves is the least classical energy at which the two states meet, with the carrier at its band's edge. Tunnelling or a crossing off the line can make a real activation energy far lower, and a repulsive centre's field adds to it. Marcus's is (released − λ)²/4λ, for the mean relaxation energy λ, where the two are within twofold. A capture is inverted if it releases more than the final charge's relaxation energy. Light's energies are vertical ones, between the level and that band's edge. They're given where they lie in the gap and both charges keep the carrier on the defect, and don't show that it glows. A width is at half height, for a Gaussian. It takes one vibration along the line for all those in the cell, and so is narrower than they would give wherever soft and stiff ones both take part. A cross-section is for direct capture by many phonons alone, into one final structure, and is the coefficient over √(3kT/m), with the density-of-states mass. It leaves out capture through excited or hydrogen-like states, other vibrations, Auger capture and light, so a real one can be far larger. The carrier is taken to be in its band, though many oxides trap holes by themselves. A host's atom between the sites, with an empty site beside it, has sometimes just swung aside by about 1 Å, with its bonds whole. A small v is a vacancy.", "notes_with_values_in_HSE06_unless_they_name_another_method": ["Some of these results are doubtful; see the notes after them."], "band_gap_eV": {"HSE06": 7.82, "DD-r²SCAN": 10.58, "HISS": 8.97, "r²SCAN": 6.61}, "level_above_valence_band_eV": {"HSE06": 7.55, "DD-r²SCAN": 9.48, "HISS": 8.37, "r²SCAN": 6.64}, "distance_between_the_minima_u½Å": {"HSE06": 7.12, "DD-r²SCAN": 5.5, "HISS": 5.15, "r²SCAN": 7.29}, "longest_move_of_an_atom_Å": {"HSE06": 0.62, "DD-r²SCAN": 0.51, "HISS": 0.47, "r²SCAN": 0.61}, "part_of_each_relaxation_energy_from_ions_beyond_the_cell_eV": 0.33, "states": [{"charge": -1, "net_spin_μB": 1, "structure_in_HSE06": "One H lies between the sites, with 1 O at 0.96 Å. One As lies between the sites, with 3 O at 1.87 to 1.98 Å. A 4-fold site of Si is empty, 1.42 Å from the H and 1.13 Å from the As. Those two atoms are 2.55 Å apart.", "relaxation_energy_eV": {"HSE06": 1.73, "DD-r²SCAN": 1.28, "HISS": 1.27, "r²SCAN": 1.81}, "phonon_energy_meV": {"HSE06": 17, "DD-r²SCAN": 19, "HISS": 19, "r²SCAN": 17}, "Huang_Rhys_factor": {"HSE06": 84.0, "DD-r²SCAN": 52.0, "HISS": 52.0, "r²SCAN": 88.0}}, {"charge": -2, "net_spin_μB": 0, "structure_in_HSE06": "One O lies between the sites, with 1 Si at 1.59 Å and 1 As at 2.05 Å. One H lies between the sites, with 1 O at 0.98 Å. One As lies between the sites, with 3 O at 1.98 to 2.08 Å, 1 H at 2.39 Å and 1 Si at 2.59 Å. A 2-fold site of O is empty, 1.03 Å from the O, 2.62 Å from the H and 1.11 Å from the As. A 4-fold site of Si is empty, 2.16 Å from the O, 1.42 Å from the H and 1.03 Å from the As. The two empty sites are 1.62 Å apart.", "relaxation_energy_eV": {"HSE06": 1.29, "DD-r²SCAN": 1.39, "HISS": 1.36, "r²SCAN": 1.2}, "phonon_energy_meV": {"HSE06": 18, "DD-r²SCAN": 21, "HISS": 21, "r²SCAN": 18}, "Huang_Rhys_factor": {"HSE06": 55.0, "DD-r²SCAN": 52.0, "HISS": 51.0, "r²SCAN": 51.0}}], "electron_capture": {"reaction": "As_Si–H_i(-1) + e⁻ → As_Si–H_i(-2)", "centre": "repulsive", "energy_released_eV": {"HSE06": 0.28, "DD-r²SCAN": 1.1, "HISS": 0.61, "r²SCAN": -0.04}, "barrier_on_the_curves_eV": {"HSE06": 0.29, "DD-r²SCAN": 0.02, "HISS": 0.12, "r²SCAN": 0.46}, "Marcus's_barrier_eV": {"HSE06": 0.25, "DD-r²SCAN": 0.01, "HISS": 0.1, "r²SCAN": 0.39}, "absorbed_light_that_frees_the_carrier_eV": {"HSE06": 2.0, "DD-r²SCAN": 2.38, "HISS": 1.88, "r²SCAN": 1.77}, "doubts_on_the_cross_section": "A point charge overstates the repulsion of so heavy or weakly screened a carrier.", "direct_multiphonon_cross_section_at_300_K_cm²": {"HSE06": 3.1e-24, "HISS": 1.3e-21, "r²SCAN": "under 1e-24"}, "its_range_among_the_hybrids_in_decades": 2.6, "in_HSE06": {"coupling_eV_per_u½Å": 0.0077, "coupling_taken_at": "As_Si–H_i(-2)", "Sommerfeld_factor_at_300_K": 3.5e-05, "coefficient_at_300_K_cm³_per_s": 5.1e-17, "cross_section_cm²": {"150 K": "under 1e-24", "450 K": 2.3e-22}}}, "hole_capture": {"reaction": "As_Si–H_i(-2) + h⁺ → As_Si–H_i(-1)", "centre": "attractive", "energy_released_eV": {"HSE06": 7.55, "DD-r²SCAN": 9.48, "HISS": 8.37, "r²SCAN": 6.64}, "barrier_on_the_curves_eV": {"HSE06": "over 2.5", "DD-r²SCAN": "over 2.5", "HISS": "over 2.5", "r²SCAN": "over 2.5"}, "Marcus's_barrier_eV": {"HSE06": "over 2.5", "DD-r²SCAN": "over 2.5", "HISS": "over 2.5", "r²SCAN": "over 2.5"}, "emitted_light_eV": {"HSE06": 5.82, "DD-r²SCAN": 8.2, "HISS": 7.1, "r²SCAN": 4.84}, "its_width_at_0_K_eV": {"HSE06": 0.58, "DD-r²SCAN": 0.55, "HISS": 0.55, "r²SCAN": 0.59}, "doubts_on_the_cross_section": "In HSE06 the capture releases over three times its relaxation energy, where one vibration gives far too little, and other routes usually take over. An attractive centre often captures much faster through its hydrogen-like states.", "direct_multiphonon_cross_section_at_300_K_cm²": {"HSE06": "under 1e-24", "HISS": "under 1e-24", "r²SCAN": "under 1e-24"}, "in_HSE06": {"coupling_eV_per_u½Å": 0.015, "coupling_taken_at": "As_Si–H_i(-1)", "Sommerfeld_factor_at_300_K": 130.0}}, "agreement_between_methods": {"the_level_lies": {"in the gap's upper half": "HSE06, DD-r²SCAN and HISS", "outside the gap": "r²SCAN"}, "the_lower_barrier_on_the_curves_is": {"the electron's": "HSE06, DD-r²SCAN, HISS and r²SCAN"}, "the_electron's_capture_is": {"not inverted": "HSE06, DD-r²SCAN, HISS and r²SCAN"}, "the_hole's_capture_is": {"inverted": "HSE06, DD-r²SCAN, HISS and r²SCAN"}, "range_of_λ_among_the_hybrids_as_percent_of_its_mean": 14}, "atoms_in_HSE06": {"orbital_that_takes_the_carrier": "By Löwdin's projections at x = 0.5 and one k-point, which can make like atoms differ, it has 79% on As1 (mostly p) and 5% on O4 (mostly p), and 0% on the half of the atoms that is furthest from the defect.", "bonds_and_near_distances_that_change_most_Å_from_-1_to_-2": ["Si1–As1 2.939 → 2.594", "O4–As1 1.922 → 2.078", "O2–As1 1.868 → 1.985", "O3–As1 1.984 → 2.048", "Si1–O6 1.628 → 1.685", "O5–Si1 1.629 → 1.656"], "columns": "atom | place at x = 0, in Å from the defect's middle | move to x = 1, in Å | moments at x = 0 and 1, in μB | Bader charges likewise", "nearest_atoms": ["H1 | 0.29 1.21 -0.47 | -0.07 0.08 0.24 | 0.01 0.00 | 0.66 0.68", "As1 | -0.25 -1.13 0.40 | -0.15 0.12 -0.47 | 0.66 0.00 | 1.29 0.67", "O1 | -0.51 1.74 -0.47 | 0.12 0.26 -0.03 | 0.02 0.00 | -1.49 -1.53", "O2 | 1.22 -0.02 0.71 | -0.11 0.11 -0.10 | 0.04 0.00 | -1.49 -1.51", "O3 | 0.31 -1.02 -1.50 | 0.17 0.27 -0.41 | 0.06 0.00 | -1.53 -1.56", "O4 | -1.01 -0.31 1.97 | -0.04 -0.62 -0.07 | 0.08 0.00 | -1.51 -1.55", "Si1 | 1.11 -2.30 -1.93 | -0.01 0.10 0.11 | 0.02 0.00 | 3.32 3.26", "O5 | 0.11 -3.49 -2.42 | 0.01 0.06 0.07 | 0.00 0.00 | -1.68 -1.69", "O6 | 2.11 -1.88 -3.14 | 0.11 -0.12 0.09 | 0.00 0.00 | -1.67 -1.67"]}, "curves_in_HSE06": {"columns": "x | Q in u½Å | the cell's energy in eV above its own minimum, of As_Si–H_i(-1) | of As_Si–H_i(-2). Brackets mark a point that the curve leaves out, as one charge's electrons are changing their state there or before it, and a dash one that wasn't obtained.", "points": ["-0.97 | -6.91 | 2.618 | (4.147)", "-0.75 | -5.32 | 1.427 | 2.927", "-0.52 | -3.74 | 0.638 | 2.065", "-0.30 | -2.14 | 0.186 | 1.475", "0.00 | 0.00 | 0.000 | 0.961", "0.17 | 1.19 | 0.045 | 0.740", "0.33 | 2.37 | 0.168 | 0.536", "0.50 | 3.56 | 0.358 | 0.345", "0.67 | 4.75 | 0.617 | 0.175", "0.83 | 5.93 | 0.955 | 0.050", "1.00 | 7.12 | 1.394 | 0.000", "1.29 | 9.17 | 2.456 | 0.198", "1.49 | 10.61 | 3.475 | 0.628", "1.71 | 12.16 | 4.855 | 1.418", "1.93 | 13.74 | 6.580 | 2.611"]}, "repeats": {"HSE06_in_72_sites_at_one_k_point": {"note": "An atom ended 0.4 Å from its start.", "level_above_valence_band_eV": 7.63, "distance_u½Å": 6.17, "relaxation_energies_eV": [1.32, 1.31], "barriers_eV": {"electron": 0.29, "hole": "over 2.5"}, "sum_of_that_cell's_own_two_relaxation_energies_at_those_structures_eV": {"HSE06 in our DFT code": 1.796, "HSE06 in VASP 6.6.1, at 600 eV": 1.798, "the RPA on HSE06's orbitals, in our DFT code, for which one k-point is rough, above all in a narrow gap": 1.837}}, "HSE06_in_288_sites_at_one_k_point": {"note": "An atom ended 0.5 Å from its start.", "level_above_valence_band_eV": 7.31, "distance_u½Å": 10.15, "relaxation_energies_eV": [2.19, 1.49], "barriers_eV": {"electron": 0.52, "hole": "over 2.5"}, "cross_sections_at_300_K_cm²": {"electron": "under 1e-24", "hole": "under 1e-24"}}}, "host_crystal": {"primitive_cell_Å": ["4.9192 0.0000 0.0000", "-2.4596 4.2602 0.0000", "0.0000 0.0000 5.4160"], "supercell_matrix": [[-2, 1, 0], [-2, -3, 0], [2, 1, 2]], "nearest_image_Å": 13, "means_over_directions_in_r²SCAN": {"optical_permittivity": 2.4, "static_permittivity": 4.5, "mean_longitudinal_optical_phonon_meV": 124}, "masses_of_one_band_and_valley_in_HSE06": {"electron": {"density_of_states": 0.49, "harmonic_mean": 0.49}, "hole": {"density_of_states": 4.2, "harmonic_mean": 3.0}}}, "notes_on_the_results": {"notes_with_values_in_HSE06_unless_they_name_another_method": ["In As_Si–H_i(-1), As has left its site.", "As_Si–H_i(-1) is never the lowest charge (a negative U), by at least 0.19 eV: 0 and -2 are equal at 6.96 eV from the valence band's edge.", "This As_Si–H_i(-2) lies 0.77 eV above the lowest that was found at that charge, and so is metastable. The level between the two charges' lowest states is at 6.77 eV from the valence band's edge.", "In As_Si–H_i(-2), As has left its site.", "In the search for starts this pair at -2 lay above its separated parts at every Fermi level, so there it isn't bound, and would last only while they can't move.", "In HSE06 and r²SCAN an atom moves by over 0.6 Å, so one straight vibration describes the change only roughly.", "In DD-r²SCAN an atom ended over 0.25 Å from its start, so the values are for another structure than HSE06's.", "In r²SCAN the level lies outside the gap, so one of the two charges would give up its carrier to a band.", "A level that involves a strongly relaxed state can depend on the cell. "]}, "run_times": ["HSE06 relaxation and search for lower electronic states in our DFT code, 4 runs (145 atoms): 22 to 31 s each on one H200.", "HSE06 in our DFT code: both charges' relaxations, the points of both curves, and the searches for lower electronic states (145 atoms): 140 s on one H100.", "HSE06 relaxation of the perfect supercell, and band edges in the primitive cell, in our DFT code, 3 runs (72 to 288 atoms): 14 to 18 s each on one H200.", "HSE06 electron–phonon couplings with the band edges in our DFT code, 2 runs (145 to 289 atoms): 116 to 364 s each on one H200.", "DD-r²SCAN in our DFT code: both charges' relaxations, the points of both curves, and the searches for lower electronic states (145 atoms): 223 s on one H200.", "DD-r²SCAN relaxation of the perfect supercell, and band edges in the primitive cell, in our DFT code (144 atoms): 14 s on one H200.", "HISS in our DFT code: both charges' relaxations, the points of both curves, and the searches for lower electronic states (145 atoms): 190 s on one H200.", "HISS relaxation of the perfect supercell, and band edges in the primitive cell, in our DFT code (144 atoms): 24 s on one H200.", "r²SCAN in our DFT code: both charges' relaxations, the points of both curves, and the searches for lower electronic states (145 atoms): 441 s on 32 vCPUs (AMD EPYC).", "r²SCAN relaxation of the perfect supercell, and band edges in the primitive cell, in our DFT code (144 atoms): 10 s on 32 vCPUs (AMD EPYC).", "HSE06 in our DFT code: both charges' relaxations, the points of both curves, and the searches for lower electronic states, 2 runs (73 to 289 atoms): 81 to 474 s each on one H200.", "two points in the RPA on HSE06's orbitals in our DFT code, in the small cell, 2 runs (73 atoms): 125 to 199 s each on one H200."]}